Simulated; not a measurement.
{"formula": "C18H12", "space_group": "C2/c", "property": "effective masses", "method": {"name": "r²SCAN+rVV10 without spin–orbit coupling or phonons, as the bare bands' conductivity masses, averaged over each edge's carriers at 300 K", "program": "The DFT code and BoltzTraP2 26.3.1", "known_error": "We have no test on crystals of molecules, whose masses depend strongly on the functional, and whose real carriers often hop as small polarons."}, "notes": ["A carrier's mass is the harmonic mean over directions.", "The distance to the next band is the least at one k-point, among the states within 0.1 eV of the edge.", "Coordinates of k are in the reciprocal axes of the conventional cell.", "The remaining notes are on the crystal's structure and ground state.", "In a crystal of molecules, the gap in r²SCAN+rVV10 was typically 35 to 45% narrower than by G₀W₀ in our tests."], "values": {"electron_mass_mₑ": 1.6, "electron_masses_by_direction_mₑ": {"at 10° from a": 0.86, "along b": 2.1, "at 10° from the normal to the ab plane": 4.1}, "electron_density_of_states_mass_mₑ": 1.7, "effective_density_of_conduction_states_at_300_K_per_cm3": 5.7e+19, "conduction_bottom_at": "Γ", "distance_to_the_next_conduction_band_eV": 0.08, "hole_mass_mₑ": 2.5, "hole_masses_by_direction_mₑ": {"along b": 1.8, "at 6° from a": 2.4, "at 6° from the normal to the ab plane": 3.9}, "hole_density_of_states_mass_mₑ": 2.2, "effective_density_of_valence_states_at_300_K_per_cm3": 8.4e+19, "valence_top_at": "zone-boundary point k = (1, 0, 0)", "distance_to_the_next_valence_band_eV": 0.11}, "structure": {"cell": {"a": 22.443, "b": 6.071, "c": 8.125, "beta": 97.29}, "sites": [["C", "8f", 0.0502, 0.1893, 0.0891], ["C", "8f", 0.0769, 0.3573, 0.0118], ["C", "8f", 0.0846, 0.0078, 0.1518], ["C", "8f", 0.1386, 0.3494, 0.9941], ["C", "8f", 0.145, -0.0038, 0.136], ["C", "8f", 0.1661, 0.4772, 0.4144], ["C", "8f", 0.1738, 0.1656, 0.0569], ["C", "8f", 0.2258, 0.4822, 0.399], ["C", "8f", 0.237, 0.1611, 0.0391], ["H", "8f", 0.0026, 0.1945, 0.101], ["H", "8f", 0.0511, 0.4989, 0.9619], ["H", "8f", 0.0638, 0.1245, 0.7138], ["H", "8f", 0.1388, 0.3387, 0.3662], ["H", "8f", 0.17, 0.1464, 0.6858], ["H", "8f", 0.2451, 0.346, 0.3382]], "relaxed_in": "r²SCAN+rVV10", "starting_structure": "a measured one from the Crystallography Open Database"}, "ground_state": {"method": "r²SCAN+rVV10", "program": "dft", "energy_above_hull_meV_per_atom": 136, "magnetic_order": "none"}, "run_times": {"this_property": ["r²SCAN+rVV10 single point with band energies, 5 runs (60 atoms, 25 k-points): from 15 s (bands at 142 k-points) to 54 s (bands at 320 k-points) on 16 vCPUs, summing to 3.1 min.", "BoltzTraP2, band interpolation and Boltzmann transport (60 atoms, 4 bands, 333 irreducible k-points): 3 s on 4 vCPUs (AMD EPYC).", "Together these used 50 vCPU-minutes."]}}